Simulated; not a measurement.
{"formula": "Na3Ca2PuO6", "space_group": "C2/m", "property": "band gap", "method": {"name": "HSE06, without phonons or spin–orbit coupling", "program": "dft", "known_error": "We have no test on such magnets, and in our tests on four magnetic dioxides of actinides HSE06 missed the measured gap by 0.3 eV on average."}, "notes": ["Whether the gap is direct is judged in the zone of the magnetic cell, which is twice as large as the crystal's primitive cell and folds its bands.", "Spin–orbit coupling, which is left out, splits a partly filled f shell, and may change this gap markedly.", "The remaining notes are on the crystal's structure and ground state.", "A partly filled 5f shell has several states in r²SCAN, and a calculation can end in one that is up to 0.1 eV per atom above the lowest, with another gap and another ranking of the magnetic orders.", "r²SCAN puts the filled 5f levels of plutonium too high and the empty ones too low, so the real gap may be much wider than r²SCAN's, as it was by 1.5 to 2 eV in our tests of three dioxides.", "r²SCAN can choose the wrong magnetic order, or give one to a crystal that really has none."], "caution": "The crystal's structure or ground state is in some doubt; see the notes after the results.", "values": {"band_gap_eV": 3.15, "gap_type": "indirect", "least_direct_gap_eV": 3.19, "band_gap_with_spin_orbit_eV": null}, "structure": {"cell": {"a": 5.885, "b": 10.193, "c": 5.815, "beta": 109.89}, "sites": [["Na", "2a", 0, 0, 0], ["Na", "4g", 0, 0.3323, 0], ["Ca", "4h", 0, 0.1669, 0.5], ["Pu", "2d", 0, 0.5, 0.5], ["O", "4i", 0.2652, 0, 0.7122], ["O", "8j", 0.2265, 0.346, 0.718]], "relaxed_in": "r²SCAN", "starting_structure": "a calculated one from the Alexandria database"}, "ground_state": {"method": "r²SCAN", "program": "dft", "energy_above_hull_meV_per_atom": 0, "band_gap_eV": 1.39, "band_gap_with_spin_orbit_eV": 1.33, "magnetic_order": "antiferromagnetic"}, "notes_on_the_results": {"notes": ["HSE06 with spin–orbit coupling isn't set up here for magnets. The change that the coupling makes in r²SCAN would leave a gap of 3.09 eV, but what it does to this partly filled shell there needn't hold in HSE06.", "The remaining notes are on the crystal's structure and ground state.", "The ground state's moments on plutonium are the spins alone, without the orbital moments that spin–orbit coupling brings. The real moments on plutonium, and their order, may be quite different, or they may vanish."]}, "run_times": {"this_property": ["HSE06 single point with band energies, 2 runs (24 atoms, 18 k-points, bands at 6 k-points, spin-polarised): 25 to 32 min each on 16 vCPUs (AMD EPYC).", "PBEsol+U single point, 2 runs (24 atoms, 12 k-points, spin-polarised): 15 to 25 s each on 4 vCPUs (AMD EPYC).", "PBEsol+U search for the lowest filling of the orbitals (24 atoms, 12 k-points, spin-polarised, light settings): 59 s on 4 vCPUs (AMD EPYC).", "HSE06 single point with band energies, with its SCF unconverged (24 atoms, 18 k-points, bands at 6 k-points, spin-polarised): 1.7 min on 16 vCPUs (AMD EPYC).", "Together these used 16 vCPU-hours."]}}